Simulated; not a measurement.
{"material": "CaAu₅ on AlGaN₂(0001)", "family": "contacts to nitride semiconductors", "design": {"semiconductor": "AlGaN2", "face": "(0001)", "contact": "CaAu5"}, "name": "CaAu₅ on AlGaN₂(0001)", "semiconductor": "AlGaN2", "semiconductor_face": "(0001)", "contact": "CaAu5", "contact_structure": "relaxed from COD 1510549", "contact_space_group": "F-43m", "spin": "none, so any magnetic order is left out", "terminating_element": null, "segregated_element": null, "method": "Periodic cells of alternating semiconductor and contact, each with two interfaces and its own orientation of the contact, which takes the strain. The learned potential PET-MAD chose each cell's endings and arrangement. Our DFT code then relaxed all but the semiconductor's middle in r²SCAN (PAW, 480 eV). A barrier joins r²SCAN's Fermi level to the bulk's HSE06 band edges through the electrostatic potential in that middle, with spin–orbit coupling in the valence edge. It is the named face's, and the interface energy is the mean of that face's and the opposite one's. The interface energy is against the bulk semiconductor and the strained contact, whose strain energy is the learned potential's, at the chemical potentials given, which are in the middle of any range that is left free, and against the pure element for any added atoms. That with no reservoir has each cell at the potentials that favour it least, of those that the two crystals allow with the difference between the two mixed elements held as given. A relaxation has settled once its forces are under 0.12 eV/Å and the next step promises under 0.03 eV, or once they are under 0.35 eV/Å and two steps have gained under 0.03 eV.", "check_against_measurements": {"summary": "This method failed its comparison with measurements on such contacts. Against published electron barriers of 13 contacts on GaN and AlN, it was 1.16 eV off (root mean square), though studies of n-type and p-type layers differ by more than that among themselves. Within one study, the difference between two contacts was 1.00 eV off, which is worse than the 0.42 eV of predicting none. AlGaN₂, BN, most compounds and interface energies are unchecked. That comparison came before the search was made to favour stoichiometric faces, and a rerun of most of its cases was still worse than predicting none. The calculated gaps of GaN and AlN are 3.15 and 5.61 eV, against a measured 3.43 (Liu et al., MRS Proceedings) and 6.02 (Physical Review B 82, 075208, 2010). So these values are this method's, and aren't known to be a real contact's.", "properties": {}}, "notes": ["with one cell, the barrier is that of the arrangement found, and another search could give a different one", "across this face the ordered alloy is a stack of pure planes, and each face is tried with only three of its four endings, so which parent compound's layer the contact meets, and a surplus of up to a plane, needn't be a preference", "on this polar face the barrier is rough, as the potential's slope in the semiconductor's middle is followed in a straight line to the face", "every interface is clean and at 0 K; the search lets the outer 3 to 4 Å of each crystal mix, which for a reactive metal can take up most or all of the contact, as that may be only 11 Å thick", "the search is short and can miss the lowest arrangement, and the barriers have no image lowering or band bending", "the k-mesh is shifted to leave out the zone's centre, so states at a band's very edge aren't sampled; a negative barrier means that the Fermi level lies in the band, and its size is rough", "VASP supplied the band edges' small steps from the k-mesh to the true extrema, and the spin–orbit shift", "the two mixed elements' chemical potentials differ as the energies of formation of AlN and GaN do, or as nearly as the contact allows", "in choosing the cells, any more or less N than a stoichiometric face has was priced at whichever end of the semiconductor's range of chemical potentials favours it least", "AlGaN₂ is an ordered crystal, which stands for the alloy with equal parts", "the search could add or remove outer atoms, so the element that meets the contact needn't be the one that usually ends this face"], "electron_barrier_eV": 0.87, "hole_barrier_eV": 3.32, "hse06_band_gap_eV": 4.18, "interface_energy_J_per_m2": 0.9, "interface_energy_with_no_reservoir_J_per_m2": 1.56, "values_are": "means over the cells", "cells_without_a_result": 0, "barrier_standard_error_eV": 0.27, "barrier_standard_error_is": "from the 0.27 eV by which such a contact's cells usually scatter", "chemical_potentials_against_the_elements_eV": {"Al": -2.6, "Ga": -0.65, "N": -0.65, "Ca": -1.34, "Au": -0.27}, "cells": [{"contact_face": "(111)", "contact_strains_percent": [-1.2, -1.2], "area_angstrom2": 25.7, "formula": "Al12Au17Ca5Ga15N27", "electron_barrier_eV": 0.87, "hole_barrier_eV": 3.32, "interface_energy_J_per_m2": 0.9, "rough_electron_barrier_at_the_opposite_face_eV": 1.42, "k_mesh": [6, 6, 1], "largest_force_eV_per_angstrom": 0.11, "relaxation_settled": true, "thickest_mixed_layer_angstrom": 0.0, "contact_atoms": 22, "contact_atoms_over_3.6_angstrom_from_the_semiconductors": 17, "structure_from_the_learned_potential": {"lattice_angstrom": [[0.0, 5.448, 0.0], [-4.718, -2.724, 0.0], [0.523, -0.98, 40.635]], "species": ["Au", "Au", "Au", "Au", "Au", "Ca", "Ca", "N", "N", "N", "Ga", "Ga", "Ga", "N", "N", "N", "Al", "Al", "Al", "N", "N", "N", "Ga", "Ga", "Ga", "N", "N", "N", "Al", "Al", "Al", "N", "N", "N", "Ga", "Ga", "Ga", "N", "N", "N", "Al", "Al", "Al", "N", "N", "N", "Ga", "Ga", "Ga", "N", "N", "N", "Al", "Al", "Al", "N", "N", "N", "Ga", "Ga", "Ga", "Au", "Au", "Ca", "Au", "Au", "Au", "Au", "Au", "Ca", "Au", "Au", "Au", "Au", "Au", "Ca"], "cartesian_positions_angstrom": [[-1.641, 0.845, -16.393], [-1.584, 3.632, -15.098], [-3.954, -0.467, -15.088], [-3.944, 2.245, -14.823], [-1.567, 0.922, -13.611], [-3.132, -1.806, -12.251], [-0.005, 3.613, -12.216], [-4.678, 2.698, -10.588], [-1.575, 2.771, -10.58], [-3.189, -0.026, -10.582], [-3.103, 1.792, -9.845], [-0.044, 1.786, -9.843], [-1.574, -0.857, -9.842], [-3.138, 1.811, -7.899], [-0.007, 1.81, -7.899], [-1.572, -0.9, -7.898], [-3.149, -0.002, -7.313], [-1.573, 2.727, -7.314], [-4.714, 2.721, -7.312], [-3.148, -0.0, -5.43], [0.0, -0.0, -5.43], [-1.574, 2.726, -5.43], [-4.72, -0.908, -4.756], [-1.574, 4.541, -4.756], [-3.146, 1.816, -4.756], [-4.718, -0.908, -2.798], [-1.573, 4.54, -2.798], [-3.145, 1.816, -2.798], [-3.145, 0.0, -2.226], [0.0, 0.0, -2.226], [-1.573, 2.724, -2.226], [-3.145, 0.0, -0.334], [0.0, 0.0, -0.334], [-1.573, 2.724, -0.334], [-4.718, -0.908, 0.334], [-1.573, 4.54, 0.334], [-3.145, 1.816, 0.334], [-4.718, -0.908, 2.3], [-1.573, 4.54, 2.3], [-3.145, 1.816, 2.3], [-3.145, 0.0, 2.872], [0.0, 0.0, 2.872], [-1.573, 2.724, 2.872], [-3.152, -0.002, 4.778], [-0.001, 0.007, 4.779], [-1.569, 2.721, 4.778], [-4.719, -0.907, 5.435], [-1.574, 4.541, 5.406], [-3.146, 1.817, 5.408], [-1.573, -0.908, 7.376], [-3.145, 1.816, 7.38], [-4.718, -0.908, 7.468], [-4.72, 2.682, 7.942], [-1.608, 2.747, 7.942], [-3.108, 0.02, 7.942], [-0.004, 5.408, 9.86], [-1.607, 2.748, 9.861], [-3.109, 0.018, 9.862], [-4.719, -0.908, 10.104], [-3.146, 1.817, 10.641], [-1.573, -0.906, 10.682], [-3.136, 1.838, 13.112], [-1.56, -0.886, 13.147], [-4.702, -0.877, 14.01], [-2.336, 0.469, 15.634], [-2.343, 3.211, 15.654], [-4.716, 1.84, 15.638], [-4.703, -0.876, 17.401], [-3.144, 1.808, 17.962], [-1.544, -0.862, 18.494], [-3.887, -2.165, 20.239], [-3.881, 0.538, 20.353], [-1.498, 1.902, 20.241], [-1.564, -0.902, 21.689], [-4.621, -0.761, 22.784], [-3.024, 2.012, 22.924]]}, "structure_relaxed_in_r2scan": {"lattice_angstrom": [[0.0, 5.448, 0.0], [-4.718, -2.724, 0.0], [0.601, -0.873, 40.596]], "species": ["Au", "Au", "Au", "Au", "Au", "Ca", "Ca", "N", "N", "N", "Ga", "Ga", "Ga", "N", "N", "N", "Al", "Al", "Al", "N", "N", "N", "Ga", "Ga", "Ga", "N", "N", "N", "Al", "Al", "Al", "N", "N", "N", "Ga", "Ga", "Ga", "N", "N", "N", "Al", "Al", "Al", "N", "N", "N", "Ga", "Ga", "Ga", "N", "N", "N", "Al", "Al", "Al", "N", "N", "N", "Ga", "Ga", "Ga", "Au", "Au", "Ca", "Au", "Au", "Au", "Au", "Au", "Ca", "Au", "Au", "Au", "Au", "Au", "Ca"], "cartesian_positions_angstrom": [[-1.709, 0.775, -16.467], [-1.572, 3.65, -15.101], [-3.962, -0.486, -15.096], [-3.904, 2.225, -14.776], [-1.501, 0.965, -13.633], [-3.13, -1.801, -12.272], [-0.009, 3.61, -12.233], [-4.672, 2.698, -10.568], [-1.573, 2.779, -10.558], [-3.189, -0.025, -10.568], [-3.102, 1.794, -9.847], [-0.042, 1.788, -9.845], [-1.573, -0.854, -9.842], [-3.138, 1.812, -7.886], [-0.007, 1.812, -7.885], [-1.573, -0.897, -7.883], [-3.149, -0.0, -7.315], [-1.573, 2.729, -7.317], [-4.714, 2.723, -7.315], [-3.147, -0.0, -5.421], [0.002, -0.0, -5.421], [-1.573, 2.727, -5.422], [-4.719, -0.908, -4.76], [-1.573, 4.542, -4.76], [-3.144, 1.816, -4.76], [-4.718, -0.908, -2.798], [-1.573, 4.54, -2.798], [-3.145, 1.816, -2.798], [-3.145, 0.0, -2.226], [0.0, 0.0, -2.226], [-1.573, 2.724, -2.226], [-3.145, 0.0, -0.334], [0.0, 0.0, -0.334], [-1.573, 2.724, -0.334], [-4.718, -0.908, 0.334], [-1.573, 4.54, 0.334], [-3.145, 1.816, 0.334], [-4.718, -0.908, 2.3], [-1.573, 4.54, 2.3], [-3.145, 1.816, 2.3], [-3.145, 0.0, 2.872], [0.0, 0.0, 2.872], [-1.573, 2.724, 2.872], [-3.15, -0.0, 4.77], [0.001, 0.007, 4.77], [-1.568, 2.723, 4.771], [-4.717, -0.906, 5.444], [-1.572, 4.542, 5.417], [-3.145, 1.818, 5.418], [-1.571, -0.904, 7.374], [-3.145, 1.82, 7.377], [-4.716, -0.904, 7.436], [-4.718, 2.693, 7.966], [-1.601, 2.747, 7.963], [-3.112, 0.021, 7.965], [-0.003, 5.419, 9.868], [-1.599, 2.749, 9.86], [-3.112, 0.022, 9.866], [-4.716, -0.901, 10.172], [-3.142, 1.826, 10.681], [-1.573, -0.905, 10.702], [-3.148, 1.812, 13.132], [-1.592, -0.944, 13.153], [-4.734, -0.942, 14.014], [-2.368, 0.415, 15.605], [-2.37, 3.15, 15.666], [-4.741, 1.786, 15.606], [-4.712, -0.903, 17.415], [-3.199, 1.716, 17.94], [-1.562, -0.896, 18.439], [-3.887, -2.16, 20.177], [-3.871, 0.551, 20.393], [-1.492, 1.906, 20.176], [-1.553, -0.884, 21.559], [-4.604, -0.725, 22.772], [-2.99, 2.078, 22.913]]}}], "notes_on_the_results": {"notes": ["the search could add or remove atoms at the chemical potentials given, as if from a reservoir, and the interface energy includes what that gained; had the two crystals been their only source, with pure elements left over or the alloy's proportions shifted, the same cells would give 1.56 J/m², or less if those elements reacted in turn"]}, "run_times": ["structure search with the learned potential PET-MAD (76 atoms): 700 s on 16 vCPUs (AMD EPYC).", "r²SCAN relaxation in our DFT code (76 atoms): 235 s on 16 vCPUs (AMD EPYC).", "r²SCAN single point in our DFT code (76 atoms): 161 s on 16 vCPUs (AMD EPYC)."]}